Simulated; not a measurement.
{"formula": "Sc2Hf2N3", "space_group": "C2/m", "property": "plasma frequency and Fermi velocity", "method": {"name": "r²SCAN", "program": "The DFT code and BoltzTraP2 26.3.1", "known_error": "In our tests on 28 metals, its plasma frequencies missed the measured ones by 13% in the median and were mostly too high, most of all in the magnets Fe and FeSn, at 1.7 and 2.6 times the measured."}, "notes": ["BoltzTraP2 interpolated the bands from 1690 irreducible k-points. The sums over the Fermi surface are at 300 K, without spin–orbit coupling. The plasma frequency is Drude's, unscreened. All electrons are taken to have one mean free path λ, which isn't calculated. Correlations that make electrons heavier are left out."], "values": {"plasma_frequency_eV": 3.22, "rms_fermi_velocity_1e5_m_per_s": 4.35, "resistivity_times_mean_free_path_1e-16_ohm_m2": 21.5, "lowest_plasma_frequency_eV": 2.57, "highest_plasma_frequency_eV": 3.59, "resistivity_times_mean_free_path_along_best_axis_1e-16_ohm_m2": 17.6, "resistivity_times_mean_free_path_along_worst_axis_1e-16_ohm_m2": 32.0}, "structure": {"cell": {"a": 10.658, "b": 3.199, "c": 5.526, "beta": 100.64}, "sites": [["Sc", "4i", 0.1354, 0, 0.3691], ["Hf", "4i", 0.3754, 0, 0.1148], ["N", "2a", 0, 0, 0], ["N", "4i", 0.2479, 0, 0.7549]], "relaxed_in": "r²SCAN", "starting_structure": "a calculated one from the Alexandria database"}, "ground_state": {"method": "r²SCAN", "program": "dft", "energy_above_hull_meV_per_atom": 71, "magnetic_order": "none"}, "notes_on_the_results": {"notes": ["The plasma frequency is 3.59 eV along b, 3.42 at 2° from a and 2.57 at 2° from the normal to the ab plane, with a root mean square of 3.22.", "The resistivity times λ is 17.6 × 10⁻¹⁶ Ω m² along b, 19.3 along a and 32.0 normal to the ab plane, with a harmonic mean of 21.5."]}, "run_times": {"this_property": ["r²SCAN single point with band energies, 5 runs (7 atoms, 432 k-points): from 7 s (bands at 248 k-points) to 16 s (bands at 1,690 k-points) on 16 vCPUs (AMD EPYC), summing to 53 s.", "BoltzTraP2, band interpolation and Boltzmann transport, 3 runs (7 atoms, 3 bands): from 3 s (248 irreducible k-points) to 14 s (1,690 irreducible k-points) on 4 vCPUs (AMD EPYC), summing to 21 s.", "Together these used 16 vCPU-minutes."]}}